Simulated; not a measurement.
{"formula": "LaCo2Ge", "space_group": "P6_3/mmc", "property": "magnetic moments under pressure", "method": {"name": "r²SCAN, from cells of slightly less and more volume with the shape and atoms relaxed, at 0 K", "program": "dft", "known_error": "In our tests of r²SCAN on three strongly magnetic metals, the net moment's fall with pressure was within 12% of the measured one in two of them, but three times too small in YFe₂, and in 29 crystals whose d ln m/d ln V was 1 or more, another meta-GGA found no magnetic order in half, and typically differed by a factor of two in the rest."}, "notes": ["The remaining notes are on the crystal's structure and ground state.", "r²SCAN puts the magnetic metals Cr, Fe and Co too low in energy beside many of their compounds, so one that has been made can seem unstable, most of all where that element is among its competing phases.", "r²SCAN can give a metal moments that are too large, or that the real one lacks, and can choose the wrong order."], "structure": {"cell": {"a": 4.158, "c": 10.257}, "sites": [["La", "2c", "1/3", "2/3", 0.25], ["Co", "4f", "1/3", "2/3", 0.5206], ["Ge", "2a", 0, 0, 0]], "relaxed_in": "r²SCAN", "starting_structure": "a calculated one from the Alexandria database"}, "values": {"log_moment_slope_with_log_volume": 1.05, "hydrostatic_bulk_modulus_GPa": 84.7}, "ground_state": {"method": "r²SCAN", "program": "dft", "energy_above_hull_meV_per_atom": 193, "magnetic_order": "ferromagnetic"}, "notes_on_the_results": {"notes": ["With 2% less and more volume (steps of 0.02 in ln V), and the shape and atoms relaxed, in the same magnetic order, the pressure changes by +1.75 and −1.64 GPa, which is a bulk modulus of 84.7 GPa. Each 1% of volume changes a by 0.21% and c by 0.58%.", "The integral of the spin density's size, which is 1.03 μB per atom, changes by −2.19% when squeezed and by +2.00% when stretched, so d ln m/d ln V is 1.05. The net moment changes by −0.057 and +0.046 μB per formula unit."]}, "run_times": {"this_property": ["r²SCAN relaxation in a fixed cell, 5 runs (8 atoms, 720 k-points, spin-polarised): from 15 s to 44 s (both of those: 1 step) on 16 vCPUs (Intel Xeon), summing to 2.3 min."]}}